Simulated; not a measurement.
{"material": "Fd-3m LuRh₂(111) on P4₂/mnm CoGa₃(111)", "family": "joints between two conductors", "design": {"substrate": "CoGa3", "film": "LuRh2", "fit": 1}, "method": "One abrupt interface between two stoichiometric slabs in vacuum, at 0 K, with the film strained to the substrate. Indices are on the axes of each space group's standard setting. Each crystal was relaxed beforehand in r²SCAN+rVV10 in VASP. The learned potential PET-MAD ranked its faces and endings, and with D3 chose the arrangement, and but for magnetic metals and some other magnets set the film's thinning and inner displacements and each slab's far face, which DFT holds as they are. r²SCAN+rVV10 in our DFT code (PAW, 480 eV, dipole correction) relaxed up to 6 Å on each side of the interface, and the same atoms of each slab alone, for up to three pairs of endings. The values are those of the pair with the highest work of separation less the cost of its two cuts, which is the potential's less what the bare slabs gain in DFT.", "check_against_measurements": {"summary": "The works were compared with published values for 30 pairs. The 6 pairs of solid elements, whose values rest on estimated surface energies, were 0.27 J/m² off (root mean square), but the 24 of a metal on a carbide, nitride or boride, mostly measured as liquid drops and then raised by 28% (the median by which the solid metals' calculated surface energies exceed their liquids' measured surface tensions), were 1.3 J/m² too high on average, and their differences hardly beat predicting none (1.15 against 1.26 J/m²). The work functions of 41 faces, nearly all of elements, were 0.31 eV off, and 0.11 eV too low on average. Works between other compounds, and the distance, are unchecked. About a fifth of the library was added after this comparison: most of its magnets, ordered alloys and semimetals, every crystal of over 24 atoms, and those with Pr, Nd or a noble gas.", "properties": {"work of separation": {"bar": "missed, with an error in a change of 1.18 J/m², against a bar of 0.45 and 1.44 for predicting no change", "least_change_taken_as_resolved": "1.45 J/m²"}, "contact potential": {"bar": "missed, with an error in a change of 0.41 eV, against a bar of 0.30 and 0.82 for predicting no change", "least_change_taken_as_resolved": "0.45 eV"}}}, "known_limit": "Where our DFT code holds a lanthanide's 4f shell in the core, it uses pslibrary's PAW files with an added f projector. That projector was set by agreement with VASP, so a repeat in VASP isn't wholly independent.", "warnings": ["The 4f electrons of Lu are held in the core, as for a trivalent atom, by pslibrary's PAW files with an added f projector that was set by agreement with VASP.", "Nothing tests how far the two crystals would react in time, or whether this interface could be grown. Other faces, endings or oxygen contents can give very different values."], "caution": "Some of these results are doubtful; see the notes after them.", "substrate": {"formula": "CoGa3", "space_group": "P4_2/mnm", "lattice_lengths_A": [6.161, 6.161, 6.355], "face": "(111)", "cells_in_the_ending": 1, "outer_planes_before_relaxing": "Ga₂, CoGa₂ at 1.0 Å, Co₂Ga₃ at 1.8 Å, Ga at 2.0 Å (the cut goes through a plane of Ga₄, and leaves it partly filled, with Ga₂)", "on_the_relaxed_bare_face": "each element's outermost atom lies at a depth of 0.0 Å for Ga and 1.1 Å for Co", "bare_work_function_eV": 4.45}, "film": {"formula": "LuRh2", "space_group": "Fd-3m", "lattice_lengths_A": [7.389, 7.389, 7.389], "face": "(111)", "cells_in_the_ending": 1, "outer_planes_before_relaxing": "Rh₃, Lu at 1.6 Å, Rh at 2.1 Å, Lu at 2.7 Å", "on_the_relaxed_bare_face": "each element's outermost atom lies at a depth of 0.0 Å for Rh and 1.3 Å for Lu", "note": "The lattice lengths are the unstrained crystal's, and the bare levels the strained film's.", "bare_work_function_eV": 5.24}, "fit": "3 cells of LuRh₂(111) on 1 of CoGa₃(111), with [11-2] along [1-10], in 67.1 Å² and 118 atoms; the film is strained by −1.7% and −3.7% in the plane and +2.4% along its normal", "values": {"work_of_separation_J_per_m2": 3.3, "shortest_distance_across_A": 2.46, "contact_potential_eV": 0.79}, "standard_errors": {"work_of_separation_J_per_m2": 0.07, "contact_potential_eV": 1.3, "shortest_distance_across_A": 0.03}, "definitions": {"work_of_separation_J_per_m2": "The energy to part the interface into two relaxed slabs, with the film still strained.", "shortest_distance_across_A": "The shortest distance between an atom of the substrate and one of the film.", "contact_potential_eV": "The film's work function less the substrate's, on the bare faces that join.", "standard_errors": "Rough allowances for tied endings, a field in a slab, charge in r²SCAN's bands or a semimetal's gap on the k-mesh. They aren't statistical, and leave out the method's own error."}, "search": ["the learned potential PET-MAD, with D3's dispersion, relaxed 96 placings of 9 pairs of endings, and has a work of separation of 3.64 J/m² for this one", "CoGa₃ ends, before relaxing and in one cell of its face, in Ga₂, CoGa₂ at 1.0 Å, Co₂Ga₃ at 1.8 Å, Ga at 2.0 Å (the cut goes through a plane of Ga₄, and leaves it partly filled, with Ga₂)", "LuRh₂ ends, before relaxing and in one cell of its face, in Rh₃, Lu at 1.6 Å, Rh at 2.1 Å, Lu at 2.7 Å"], "other_endings": ["in the same DFT with CoGa₃ ending in Ga₃, Ga at 0.3 Å, CoGa₂ at 1.1 Å, Co₂Ga₃ at 1.9 Å, which ranks 0.07 J/m² behind: contact potential +0.81 eV and work of separation 3.16 J/m², with a bare work function of 4.43 eV for CoGa₃ and Rh–Ga nearest across (its joined cell's furthest atom, of Rh, moved 0.90 Å)", "in the same DFT with LuRh₂ ending in Lu, Rh₃ at 1.6 Å, which ranks 0.15 J/m² behind: contact potential −1.81 eV and work of separation 3.17 J/m², with a bare work function of 2.64 eV for LuRh₂ and Rh–Ga nearest across (its joined cell's furthest atom, of Ga, moved 2.86 Å; less sure, for a rearranged joined cell)", "another pair of endings ties with the first, in this ranking or in the potential's alone, so its values could have come first"], "bonding": "shortest distance across 2.46 Å (Rh–Ga, the film's atom first); contacts within 1.17 times their covalent radii and 0.7 Å of both atoms' shortest: Rh–Ga 34.3 per nm² at 2.46–3.05 Å, Rh–Co 10.4 per nm² at 2.50–2.92 Å, Lu–Ga 4.5 per nm² at 2.78–3.10 Å", "structure": {"cell_A": [[8.713, 0.0, 0.0], [4.356, 7.705, 0.0], [0.0, 0.0, 40.32]], "symbols": "Ga Ga Ga Ga Co Ga Co Co Ga Ga Ga Co Ga Ga Ga Ga Ga Ga Ga Ga Co Ga Co Co Ga Ga Ga Co Ga Ga Ga Ga Ga Ga Ga Ga Co Ga Co Co Ga Ga Ga Co Ga Ga Ga Ga Ga Ga Ga Ga Co Ga Co Co Ga Ga Ga Co Ga Ga Ga Ga Lu Rh Lu Rh Rh Rh Lu Rh Lu Rh Rh Rh Lu Rh Lu Rh Rh Rh Lu Rh Lu Rh Rh Rh Lu Rh Lu Rh Rh Rh Lu Rh Lu Rh Rh Rh Lu Rh Lu Rh Rh Rh Lu Rh Lu Rh Rh Rh Lu Rh Lu Rh Rh Rh", "substrate_atoms": 64, "positions_from_the_learned_potential_A": [[11.1, 5.88, 6.95], [4.63, 7.03, 6.99], [5.69, 3.44, 7.83], [2.94, 3.3, 7.74], [4.35, 1.46, 7.99], [8.62, 6.75, 8.13], [10.02, 4.72, 8.67], [7.4, 4.73, 8.75], [6.57, 0.79, 8.24], [2.11, 0.74, 8.1], [8.68, 2.72, 8.62], [8.69, 0.42, 9.24], [11.71, 6.1, 9.57], [5.71, 6.1, 9.49], [4.36, 1.74, 10.22], [6.57, 3.47, 10.44], [2.16, 3.47, 10.4], [8.73, 5.33, 10.58], [1.37, 0.92, 11.12], [7.35, 0.92, 11.16], [4.36, 6.61, 11.51], [4.35, 4.29, 11.94], [5.71, 2.28, 12.22], [3.0, 2.28, 12.2], [6.53, 6.15, 12.2], [10.9, 6.15, 12.22], [4.36, 0.28, 12.41], [8.71, 5.69, 12.88], [7.39, 3.65, 13.12], [10.03, 3.65, 13.12], [4.36, 7.01, 13.83], [2.18, 1.07, 14.0], [6.53, 1.07, 14.0], [4.36, 2.84, 14.17], [10.03, 6.21, 14.87], [7.39, 6.21, 14.87], [8.71, 4.16, 15.11], [8.72, 1.86, 15.53], [5.73, 7.58, 15.84], [11.72, 7.56, 15.79], [2.17, 3.68, 15.78], [6.49, 3.71, 15.63], [4.38, 5.56, 16.09], [4.35, 3.22, 16.45], [3.05, 1.2, 16.88], [5.72, 1.17, 16.88], [8.62, 4.67, 17.38], [10.83, 6.38, 17.58], [6.38, 6.49, 17.82], [8.62, 0.5, 17.79], [6.15, 3.45, 18.14], [2.97, 3.73, 18.38], [4.48, 1.83, 18.82], [8.82, 7.16, 19.62], [9.96, 5.12, 19.26], [7.3, 5.11, 19.35], [6.29, 1.27, 20.53], [2.42, 1.27, 19.73], [8.52, 3.07, 19.6], [8.85, 0.8, 20.03], [11.98, 6.43, 19.99], [6.03, 6.51, 20.84], [4.95, 4.07, 20.11], [10.68, 3.76, 21.02], [6.18, 1.28, 33.37], [9.08, 1.28, 32.98], [11.96, 6.41, 32.19], [5.42, 2.57, 30.75], [7.61, 1.28, 30.77], [9.78, 7.69, 30.75], [11.96, 6.42, 29.07], [6.15, 1.28, 28.59], [9.04, 1.28, 28.01], [11.19, 7.69, 26.41], [4.67, 6.41, 26.37], [6.86, 2.55, 26.33], [8.97, 1.25, 24.78], [11.76, 6.36, 24.24], [6.05, 1.25, 23.51], [3.78, 4.95, 22.17], [10.4, 6.55, 21.9], [12.82, 7.52, 22.24], [6.18, 6.41, 33.37], [9.08, 6.41, 32.98], [7.61, 3.84, 32.19], [1.06, 0.0, 30.75], [7.61, 6.42, 30.77], [5.42, 5.12, 30.75], [7.6, 3.85, 29.07], [6.15, 6.42, 28.59], [9.04, 6.42, 28.01], [6.85, 5.12, 26.4], [9.03, 3.85, 26.46], [6.85, 7.7, 26.37], [9.0, 6.43, 24.76], [7.71, 3.88, 24.19], [6.1, 6.39, 23.74], [8.06, 2.36, 22.01], [6.13, 4.03, 22.24], [8.48, 4.91, 21.65], [10.54, 3.84, 33.37], [4.72, 3.85, 32.98], [3.25, 1.28, 32.19], [9.77, 5.14, 30.75], [3.26, 3.85, 30.77], [9.78, 2.55, 30.75], [3.24, 1.28, 29.07], [10.5, 3.85, 28.59], [4.68, 3.85, 28.01], [2.49, 2.55, 26.39], [4.68, 1.29, 26.4], [11.22, 5.12, 26.46], [4.69, 3.81, 24.79], [3.25, 1.34, 24.16], [10.44, 3.82, 23.77], [8.02, 7.45, 22.11], [1.71, 1.48, 22.1], [4.17, 2.29, 21.66]], "relaxed_positions_A": [[11.1, 5.88, 6.95], [4.63, 7.03, 6.99], [5.69, 3.44, 7.83], [2.94, 3.3, 7.74], [4.35, 1.46, 7.99], [8.62, 6.75, 8.13], [10.02, 4.72, 8.67], [7.4, 4.73, 8.75], [6.57, 0.79, 8.24], [2.11, 0.74, 8.1], [8.68, 2.72, 8.62], [8.69, 0.42, 9.24], [11.71, 6.1, 9.57], [5.71, 6.1, 9.49], [4.36, 1.74, 10.22], [6.57, 3.47, 10.44], [2.16, 3.47, 10.4], [8.73, 5.33, 10.58], [1.37, 0.92, 11.12], [7.35, 0.92, 11.16], [4.36, 6.61, 11.51], [4.35, 4.29, 11.94], [5.71, 2.28, 12.22], [3.0, 2.28, 12.2], [6.53, 6.15, 12.2], [10.9, 6.15, 12.22], [4.36, 0.28, 12.41], [8.71, 5.69, 12.88], [7.39, 3.65, 13.12], [10.03, 3.65, 13.12], [4.36, 7.01, 13.83], [2.18, 1.07, 14.0], [6.53, 1.07, 14.0], [4.36, 2.84, 14.17], [10.03, 6.21, 14.87], [7.39, 6.21, 14.87], [8.71, 4.16, 15.11], [8.7, 1.87, 15.51], [5.73, 7.59, 15.84], [11.7, 7.57, 15.81], [2.17, 3.71, 15.82], [6.47, 3.78, 15.64], [4.36, 5.58, 16.12], [4.35, 3.25, 16.46], [3.07, 1.23, 16.84], [5.73, 1.24, 16.83], [8.64, 4.7, 17.39], [10.71, 6.51, 17.63], [6.47, 6.55, 17.79], [8.62, 0.47, 17.79], [6.09, 3.5, 18.16], [3.12, 3.89, 18.46], [4.48, 1.8, 18.82], [8.8, 7.17, 19.7], [9.96, 5.13, 19.3], [7.31, 5.15, 19.35], [6.43, 1.3, 20.4], [2.28, 1.47, 19.54], [8.5, 3.08, 19.61], [8.81, 0.81, 20.02], [11.99, 6.33, 20.01], [6.08, 6.74, 20.66], [5.11, 4.21, 20.25], [10.61, 3.71, 21.06], [6.18, 1.18, 33.42], [9.07, 1.18, 33.03], [11.96, 6.31, 32.24], [5.41, 2.47, 30.81], [7.61, 1.18, 30.82], [9.77, 7.59, 30.8], [11.95, 6.32, 29.12], [6.14, 1.18, 28.65], [9.03, 1.18, 28.06], [11.16, 7.58, 26.47], [4.66, 6.32, 26.43], [6.88, 2.42, 26.4], [8.98, 1.09, 24.81], [11.76, 6.27, 24.32], [6.06, 1.04, 23.47], [3.78, 4.71, 22.31], [10.37, 6.24, 21.96], [12.78, 7.33, 22.19], [6.18, 6.31, 33.42], [9.07, 6.31, 33.03], [7.6, 3.74, 32.24], [1.06, -0.1, 30.81], [7.61, 6.32, 30.82], [5.42, 5.02, 30.8], [7.6, 3.75, 29.12], [6.14, 6.32, 28.65], [9.03, 6.32, 28.06], [6.82, 5.0, 26.47], [9.01, 3.77, 26.57], [6.86, 7.58, 26.41], [8.97, 6.31, 24.87], [7.74, 3.73, 24.31], [6.06, 6.19, 23.67], [8.17, 2.24, 22.14], [6.05, 3.62, 22.45], [8.27, 4.75, 21.65], [10.53, 3.74, 33.42], [4.72, 3.75, 33.03], [3.25, 1.18, 32.24], [9.77, 5.04, 30.81], [3.25, 3.75, 30.82], [9.77, 2.45, 30.8], [3.24, 1.18, 29.12], [10.5, 3.75, 28.65], [4.68, 3.75, 28.06], [2.45, 2.44, 26.44], [4.67, 1.2, 26.48], [11.23, 5.01, 26.53], [4.69, 3.66, 24.9], [3.22, 1.21, 24.24], [10.43, 3.7, 23.84], [8.09, 7.27, 22.28], [1.82, 1.32, 22.04], [4.24, 2.07, 21.48]], "largest_force_eV_per_A": 0.055}, "notes_on_the_results": {"warnings": ["The joined cell has rearranged, moving an atom of Ga in CoGa₃ by 2.4 Å, and another search could end elsewhere."]}, "run_times": ["structure search with the learned potential PET-MAD and D3 (118 atoms): 619 s on 16 vCPUs (AMD EPYC).", "r²SCAN+rVV10 relaxation of a slab in our DFT code, 5 runs (54 to 118 atoms): 122 to 1,949 s each on 16 vCPUs (AMD EPYC, Intel Xeon).", "r²SCAN+rVV10 single point of a slab in our DFT code, 5 runs (54 to 118 atoms): 172 to 1,836 s each on 16 vCPUs (AMD EPYC, Intel Xeon).", "r²SCAN+rVV10 relaxation of a slab in our DFT code, 2 runs (64 atoms): 63 to 92 s each on 16 vCPUs (AMD EPYC).", "r²SCAN+rVV10 single point of a slab in our DFT code, 2 runs (64 atoms): 54 to 91 s each on 16 vCPUs (AMD EPYC)."]}